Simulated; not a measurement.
{"formula": "La3PdSi3", "space_group": "Imm2", "property": "relaxed structure and formation energy", "method": {"name": "r²SCAN", "program": "dft", "known_error": "On alloys and other crystals with few anions or none in our tests, it missed measured formation enthalpies by 0.05 eV per atom and volumes by 1.5% on average. Its competing phases and elements may have used one too. Put on one zero, their energies agreed within 0.13 meV per atom in nine of ten, but about one magnetic run in fifty ended in another state."}, "notes": ["A learned potential took the relaxation's first steps, and DFT finished it. No distortion of lower symmetry was looked for, except any that an order of spins or orbitals brings, so the crystal may be unstable against one.", "The hull is built from a list of measured and predicted phases of these elements, in the same method. Most of those were relaxed by a learned potential and then loosely by DFT, which in a few left the potential's cell as it was.", "In our tests the cohesive energies of 22 transition metals missed by 0.4 eV per atom on average, and a compound carries its elements' errors in proportion.", "The states at the Fermi level are averaged over about 0.1 eV.", "A label such as La1 counts that element's sites, in the structure's order.", "The formation energy is relative to double hcp La, fcc Pd (ferromagnetic in r²SCAN, unlike the real metal; the moments lower that metal by about 10 meV per Pd atom) and diamond Si.", "Our list of phases has no other structure of this formula, so none was compared."], "caution": "Some of these results are doubtful; see the notes after them.", "values": {"formation_energy_eV_per_atom": -0.866, "energy_above_hull_meV_per_atom": 32, "cohesive_energy_eV_per_atom": 5.14, "band_gap_eV": 0.0, "states_at_fermi_level_per_eV_per_atom": 0.52, "unenhanced_sommerfeld_coefficient_mJ_per_K2_per_mol_of_atoms": 1.22, "density_g_per_cm3": 5.88, "volume_Å3_per_atom": 24.52, "magnetic_order": "ferromagnetic", "kind_of_order_is_decided_in_this_method": false, "net_moment_μB_per_formula_unit": 0.65, "dimensions_of_bonding": 3, "is_polar": true, "nearest_neighbours_Å": {"Pd–Si": 2.39, "Si–Si": 2.5, "La–Si": 3.15}, "neighbours": {"La1": "7 Si (4 at 3.15, 2 at 3.16 and 1 at 3.33 Å) and 6 La (4 at 3.91 and 2 at 4.02 Å)", "La2": "5 Si (4 at 3.15 and 1 at 3.34 Å), 2 Pd at 3.15 Å and 8 La (4 at 3.91, 2 at 4.04 and 2 at 4.15 Å)", "La3": "8 Si (4 at 3.25, 2 at 3.39 and 2 at 3.41 Å), 4 Pd at 3.26 Å and 6 La (2 at 4.02, 2 at 4.04 and 2 at 4.15 Å)", "Pd": "3 Si (1 at 2.39 and 2 at 2.50 Å) and 6 La (2 at 3.15 and 4 at 3.26 Å)", "Si1": "2 Si at 2.50 Å (112° apart) and 7 La (4 at 3.15, 1 at 3.34 and 2 at 3.39 Å)", "Si2": "2 Pd at 2.50 Å (112° apart) and 7 La (4 at 3.15, 1 at 3.33 and 2 at 3.41 Å)", "Si3": "1 Pd at 2.39 Å, 2 Si at 2.50 Å and 6 La (2 at 3.16 and 4 at 3.25 Å)"}, "lowest_mixture_of_other_formulas": [{"formula": "La4Si3", "space_group": "I-43d", "share_of_atoms": 0.4, "formation_energy_eV_per_atom": -0.762, "structure_is_by_analogy": true}, {"formula": "La2PdSi3", "space_group": "P6/mmm", "share_of_atoms": 0.343, "formation_energy_eV_per_atom": -0.984, "structure_is_by_analogy": true}, {"formula": "LaPdSi", "space_group": "P2_1/c", "share_of_atoms": 0.257, "formation_energy_eV_per_atom": -0.994, "structure_is_from": "the Materials Project"}], "energy_above_that_mixture_meV_per_atom": 32}, "structure": {"cell": {"a": 4.15, "b": 4.41, "c": 18.755}, "sites": [["La", "2a", 0, 0, 0], ["La", "2a", 0, 0, 0.3685], ["La", "2b", 0, 0.5, 0.6837], ["Pd", "2b", 0, 0.5, 0.2483], ["Si", "2a", 0, 0, 0.5466], ["Si", "2a", 0, 0, 0.8225], ["Si", "2b", 0, 0.5, 0.1209]], "relaxed_in": "r²SCAN", "before_relaxation": {"source": "a calculated one from the Alexandria database", "space_group": "Imm2", "cell": {"a": 4.142, "b": 4.392, "c": 18.762}, "sites": [["La", "2a", 0, 0, 0], ["La", "2a", 0, 0, 0.3692], ["La", "2b", 0, 0.5, 0.6834], ["Pd", "2b", 0, 0.5, 0.2492], ["Si", "2a", 0, 0, 0.5466], ["Si", "2a", 0, 0, 0.8244], ["Si", "2b", 0, 0.5, 0.1209]]}}, "notes_on_the_results": {"notes": ["The relaxed crystal is itself among the listed phases, one from Alexandria.", "The magnetic order is undecided, since a rougher run with opposed spins, which are slight within the atomic spheres, ended near or below parallel spins and wasn't followed up. DFT often gives a metal weak moments that the real one lacks, so this one's may not be real."]}, "run_times": {"relaxation_and_ground_state": ["The learned potential PET-MAD, first guess at the structure, which DFT may not use (7 atoms): 14 s on 4 vCPUs (AMD EPYC).", "r²SCAN single point, 8 runs: from 14 s (7 atoms, 200 k-points, light settings) to 81 s (14 atoms, 96 k-points, spin-polarised, light settings) on 4 vCPUs (AMD EPYC), summing to 4.6 min.", "r²SCAN single point, 4 runs (spin-polarised): from 29 s (7 atoms, 512 k-points) to 55 s (14 atoms, 100 k-points, light settings) on 16 vCPUs (AMD EPYC), summing to 2.7 min.", "r²SCAN relaxation, 2 runs (7 atoms, 243 k-points): 10 s (4 steps) and 28 s (spin-polarised, 5 steps) on 16 vCPUs (AMD EPYC).", "r²SCAN single point with band energies (7 atoms, 512 k-points, bands at 239 k-points, spin-polarised): 82 s on 16 vCPUs (AMD EPYC).", "Together these used 95 vCPU-minutes."]}}